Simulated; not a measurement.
{"formula": "CaCu3Ga2Ru2O12", "space_group": "C2/m", "property": "effective masses", "method": {"name": "r²SCAN without spin–orbit coupling or phonons, as the bare bands' conductivity masses, averaged over each edge's carriers at 300 K", "program": "The DFT code and BoltzTraP2 26.3.1", "known_error": "We have no test on magnets, whose masses depend strongly on the functional."}, "notes": ["A carrier's mass is the harmonic mean over directions.", "The distance to the next band is the least at one k-point, among the states within 0.1 eV of the edge.", "A density-of-states mass is that of one band with both spins which would hold as many carriers.", "The moments are held in their order, which a real crystal may have lost at 300 K. Another order, even of nearly the same energy, can halve or double a heavy mass.", "Coordinates of k are in the reciprocal axes of the conventional cell.", "The remaining notes are on the crystal's structure and ground state.", "r²SCAN binds monovalent Cu in oxides too weakly against divalent Cu and the metal, by about 0.1 eV for each Cu atom in our test against measurement. So it makes Cu₂O unstable against CuO and Cu, though the real one is stable.", "r²SCAN can choose the wrong magnetic order, or give one to a crystal that really has none."], "caution": "Some of these results are doubtful; see the notes after them.", "values": {"electron_mass_mₑ": 0.55, "electron_masses_by_direction_mₑ": {"along a": 0.21, "along b": 1.8, "normal to the ab plane": 21}, "electron_density_of_states_mass_mₑ": 0.96, "effective_density_of_conduction_states_at_300_K_per_cm3": 2.4e+19, "conduction_bottom_at": "zone-boundary point k = (1, 0, 0)", "distance_to_the_next_conduction_band_of_its_spin_eV": 0.25, "distance_to_the_conduction_bottom_of_the_other_spin_eV": 0.57, "hole_mass_mₑ": 0.52, "hole_masses_by_direction_mₑ": {"along a": 0.2, "along b": 1.5, "normal to the ab plane": 5.4}, "hole_density_of_states_mass_mₑ": 1.2, "effective_density_of_valence_states_at_300_K_per_cm3": 3.2e+19, "valence_top_at": "zone-boundary point k = (1, 0, −0.5)", "distance_to_the_next_valence_band_of_its_spin_eV": 0.03, "distance_to_the_valence_top_of_the_other_spin_eV": 0.29}, "structure": {"cell": {"a": 10.428, "b": 7.316, "c": 7.384, "beta": 134.8}, "sites": [["Ca", "2a", 0, 0, 0], ["Cu", "2b", 0, 0.5, 0], ["Cu", "2c", 0, 0, 0.5], ["Cu", "2d", 0, 0.5, 0.5], ["Ga", "4f", 0.25, 0.25, 0.5], ["Ru", "4e", 0.25, 0.25, 0], ["O", "4i", 0.1751, 0, 0.4802], ["O", "4i", 0.1735, 0, 0.8677], ["O", "8j", 0.0039, 0.3072, 0.8299], ["O", "8j", 0.1922, 0.3238, 0.696]], "relaxed_in": "r²SCAN", "starting_structure": "a calculated one from the Materials Project"}, "ground_state": {"method": "r²SCAN", "program": "dft", "energy_above_hull_meV_per_atom": 7, "magnetic_order": "ferrimagnetic"}, "notes_on_the_results": {"notes": ["HSE06 puts the conduction bottom at zone-boundary point k = (1, 0, −0.5), so the electrons' masses may differ from these.", "The gap of these bands, 0.13 eV, is well under HSE06's, 1.23, but HSE06 can overstate the gaps of such compounds, so either may be the nearer.", "The real crystal may be a metal, without these band edges.", "The remaining notes are on the crystal's structure and ground state.", "Another structure of this formula, one from the Materials Project in space group Pn-3, lies 7 meV per atom below the crystal.", "Without a U, the gap in r²SCAN of a compound with moments on an open d shell can be several times too narrow.", "The ground state leaves out spin–orbit coupling, which is strong on Ru, and can change or remove the moments, and with them the order and any gap."]}, "run_times": {"this_property": ["r²SCAN single point with band energies, 5 runs (20 atoms, 192 k-points, spin-polarised): from 27 s (bands at 78 k-points) to 68 s (bands at 320 k-points) on 16 vCPUs (AMD EPYC), summing to 4.2 min.", "BoltzTraP2, band interpolation and Boltzmann transport (20 atoms, 9 bands, 597 irreducible k-points): 8 s on 4 vCPUs (Intel Xeon).", "Together these used 68 vCPU-minutes."]}}